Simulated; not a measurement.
{"property": "core-level binding energies and their shifts (XPS)", "surface": "bare Co(0001)", "species": "C6H6 (benzene), adsorbed whole. 3 of its C are each bonded to 1 Co of the surface.", "structure_from": "r²SCAN+rVV10 in our DFT code relaxed it, after a search with a learned potential. It's the lowest structure found in which the adsorbate stays whole, and its reactions, which may lead lower, weren't searched for. In that functional it lies at -1.79 eV from the clean slab and the free adsorbate.", "series": ["Core levels after adsorption of substituted benzenes on bare Co(0001), changing the substituent", "Core levels after adsorption of aromatic rings on bare Co(0001), changing the ring", "Core levels after adsorption of C6H6 on the close-packed faces of bare metals, changing the metal", "Core levels after adsorption of C6H6 on the metals, nitrides and oxides that meet in selective deposition, changing the surface"], "slab": "The slab was cut from the bulk crystal, with 4 atomic layers. The lowest 2 are held at the bulk's places. Here its cell has 64 Co, 6 C and 6 H in all, on 0.84 nm², which makes 1.19 of the added species per nm².", "definition": "A binding energy is the energy that takes one electron out of that atom's core shell, with the other electrons relaxed and the nuclei held, as in the main line of an X-ray photoelectron spectrum (XPS). It counts from the Fermi level. For a shift from a gas, the clean face's work function is added. A shift is this line less the other, so that a positive one is a higher binding energy. Its initial-state part is the change in the depth of the shell's Kohn–Sham level without a hole, and its final-state part is the rest, which is negative where the hole is better screened. Satellites, multiplets and vibrations are left out.", "method": "Plane-wave PAW DFT in VASP 6.6.1, in r²SCAN, RPBE and PBEsol, all on that one structure, with a cutoff of 450 eV, real-space projectors, Gaussian smearing of 0.15 eV, a shifted 3×3 mesh, and the Coulomb kernel cut off across the vacuum. The PAW files are Co, C and H. Each energy is the difference of two self-consistent total energies, with and without the hole (ΔSCF). The hole is spherical and has no spin, and the rest of the core is frozen. The runs are spin-polarised, with a free moment. The electron goes to the Fermi level. Our own classical correction, for a charge and its mirror image with the calculated dipole, takes out the repulsion of the hole's periodic images. Charges are Bader's, from critic2, and count the hole's own. They're only a rough guide to a shift, since a hole makes its atom's basin swell, and the border between two atoms of one element moves easily. So a species' gain of Bader electrons overstates what the hole draws from the slab, most of all where its atom is bonded to the surface. A bond here is a distance within about 0.4 Å of the sum of two covalent radii.", "scale": "The calculation gives only differences, so each functional is made to match one measured line of each element, which no shift depends on: C 1s at 290.84 eV in CH4 gas (as given by Wang and Chong, 2025); Co 2p3/2 at 778.06 eV from the Fermi level in CoTe₂ (as given by Shelke et al., 2025).", "known_errors": "Our lab check was on faces of metals, clean and with atoms or small molecules. r²SCAN missed 19 measured shifts of the substrate's own top atoms by 0.07 eV on average, or 20% of their mean size (RPBE by 0.06 eV and PBEsol by 0.06 eV), and by 0.1 at most, and had the right sign in 15 of the 15 of 0.2 eV or more. It missed 34 binding energies by 0.20 eV on average, or 0.05% (RPBE by 0.26 eV and PBEsol by 0.27 eV), and by 0.7 at most. In a change of those from one species or surface to another it missed by 0.29 eV, or 23% of the changes' mean size. That met our own marks. It had no case like this one, with such a species on this sort of substrate, so these values' errors may be larger. The scale of Co is set in a metallic crystal, and carries over to other materials less well. On such scales r²SCAN's binding energies of gases were off from measurements by -0.1 to +0.1 eV for Sn, -1.2 to -0.3 eV for Ti, -1.1 to -0.3 eV for Cr, +0.3 to +0.4 eV for Fe and +0.2 to +0.9 eV for Co (at most 0.3%), and no other element was tested. A distance between such a line and another element's has that error too, and shifts between like compounds should be surer. On the molecules by which we chose the PAW files, r²SCAN's shifts differed on average from those of all-electron PySCF, whose whole core relaxes, by 0.05 eV for C (1%; 10 molecules; 0.03 eV in the final-state part alone) and 0.04 eV for Co (5%; 2 molecules; 0.17 eV in the final-state part alone). In tests on Al, Cu or Ru, a line moved by 0.02 eV on average and 0.07 at most with the holes twice as far apart, at the same coverage (6 holes, in PBEsol); by 0.01 eV on average and 0.02 at most with a finer k-mesh (6 holes, in PBEsol); by 0.04 eV on average and 0.14 at most with a cutoff of 600 eV and exact projectors (6 holes, in r²SCAN). At the top of a tall species the holes' distance moved one by 0.11 eV. No thicker slab of a metal was tested. No shift of a surface species from a free molecule was checked against measurements, and such a one also has the error of the face's vacuum level. The lines are for this coverage, and include the field of the species in the other cells. In three PBEsol tests outside metals, a quarter of the coverage moved a line by 0.14 to 0.37 eV, or 14 to 27% of the species' change to the vacuum level. A line also depends on its structure: bonds 0.02 Å shorter moved one molecule's Hf 4f by 0.22 eV.", "substrate": {"about": "Its own lines are of a hole in a supercell of 36 atoms of the bulk crystal, at the slab's calculated lattice. The scales' crystals have lattices of their own, so even a pure metal's line can differ a little from the one that sets its scale.", "binding_energy_eV": {"Co 2p3/2": {"r²SCAN": 778.42, "RPBE": 778.29, "PBEsol": 778.35}}, "clean_face's_work_function_eV": {"r²SCAN": 5.01, "RPBE": 4.78, "PBEsol": 5.1}, "work_function_with_the_species_in_r²SCAN_eV": 3.72}, "lines": [{"line": "C 1s", "atom": "C1", "which_is": "C in C6H6, bonded to H and 2 C, and to Co of the surface", "atoms_like_it_with_itself": 3, "bond_lengths_ang": {"H": [1.08], "C": [1.44, 1.44], "surface Co": [2.01]}, "height_over_the_clean_face's_outermost_heavy_atom_ang": 2.1, "binding_energy_eV": {"r²SCAN": 284.24, "RPBE": 284.25, "PBEsol": 284.32}, "shifts": [{"from": "free C6H6's C bonded to H and 2 C", "eV": {"r²SCAN": -1.07, "RPBE": -1.19, "PBEsol": -0.98}, "initial-state_part_in_r²SCAN_eV": 1.95, "final-state_part_in_r²SCAN_eV": -3.02}], "in_r²SCAN": {"bader_charge_without_and_with_the_hole_e": [-0.09, -1.27], "species'_gain_of_bader_electrons_with_the_hole": 0.88, "correction_for_the_hole's_images_already_included_eV": 0.0}}, {"line": "C 1s", "atom": "C2", "which_is": "C in C6H6, bonded to H and 2 C", "atoms_like_it_with_itself": 3, "bond_lengths_ang": {"H": [1.09], "C": [1.44, 1.44]}, "height_over_the_clean_face's_outermost_heavy_atom_ang": 2.0, "binding_energy_eV": {"r²SCAN": 284.65, "RPBE": 284.62, "PBEsol": 284.71}, "shifts": [{"from": "free C6H6's C bonded to H and 2 C", "eV": {"r²SCAN": -0.65, "RPBE": -0.82, "PBEsol": -0.6}, "initial-state_part_in_r²SCAN_eV": 2.38, "final-state_part_in_r²SCAN_eV": -3.03}], "in_r²SCAN": {"bader_charge_without_and_with_the_hole_e": [-0.24, -1.24], "species'_gain_of_bader_electrons_with_the_hole": 0.83, "correction_for_the_hole's_images_already_included_eV": 0.0}}, {"line": "Co 2p3/2", "atom": "Co3", "which_is": "surface Co bonded to 9 Co, and to C of the species", "atoms_like_it_with_itself": 3, "bond_lengths_ang": {"Co": "2.44 to 2.56", "species C": [2.01]}, "height_over_the_clean_face's_outermost_heavy_atom_ang": 0.1, "doubt": "The atom has a moment, so its measured line is split by the hole's spin, and this is only about the mean of those parts.", "binding_energy_eV": {"r²SCAN": 778.39, "RPBE": 778.18, "PBEsol": 778.23}, "shifts": [{"from": "the substrate's own line", "eV": {"r²SCAN": -0.03, "RPBE": -0.11, "PBEsol": -0.12}, "initial-state_part_in_r²SCAN_eV": -0.09, "final-state_part_in_r²SCAN_eV": 0.06}], "in_r²SCAN": {"bader_charge_without_and_with_the_hole_e": [0.13, 0.01], "moment_without_and_with_the_hole_muB": [1.63, 0.34], "correction_for_the_hole's_images_already_included_eV": 0.0}}], "agreement_of_the_functionals": {"shifts_whose_sign_they_agree_on": 2, "shifts_whose_sign_they_disagree_on": 0, "other_shifts_within_0.1_eV_of_zero_in_one_or_more": 1, "their_mean_span": "0.18 eV, or 30% of the shifts' mean size"}, "clean_face's_top_atoms'_binding_energies_in_r²SCAN_eV": ["Co bonded to 9 Co, 0.0 Å deep: 778.28", "Co bonded to 12 Co, 1.9 Å deep: 778.47"], "structure": {"about": "In Å, with z along the outward normal. The atoms with lines are numbered, and the rest of the species and the slab's nearest atoms follow.", "cell_ang": [[9.853, 0.0, 0.0], [-4.927, 8.533, 0.0], [0.0, 0.0, 19.0]], "atoms": ["C1 0.00 0.00 0.00", "C2 1.25 0.70 -0.09", "Co3 1.25 -2.20 -2.00", "C 2.48 -1.44 -0.08", "C 1.25 -2.16 0.01", "C 0.01 -1.43 -0.09", "C 2.50 0.00 0.01", "H 3.40 -1.97 0.17", "H 1.25 -3.18 0.39", "H -0.91 -1.96 0.17", "H -0.88 0.51 0.39", "H 1.25 1.77 0.17", "H 3.38 0.50 0.39", "Co -0.03 0.02 -2.01", "Co 2.53 0.02 -2.00", "Co -1.24 -2.16 -2.09", "Co 1.25 2.15 -2.09", "Co 3.74 -2.16 -2.09", "Co 1.24 -3.54 -4.04", "Co 0.01 -4.30 -2.15", "Co 2.49 -4.30 -2.15", "Co 2.46 -1.42 -4.00", "Co 0.03 -1.42 -4.00", "Co 3.69 -6.39 -2.16", "Co -1.20 -6.40 -2.15", "Co -4.89 0.00 -2.15", "Co -2.47 0.00 -2.16", "Co 3.71 -3.55 -4.05", "Co -1.22 -3.56 -4.06", "Co 1.25 0.69 -4.00"]}, "run_times": ["the ground state of a slab in VASP, in PBEsol and then RPBE and then r²SCAN (76 atoms): 6,269 s on 16 vCPUs (AMD EPYC).", "a core hole of a slab in VASP, in PBEsol and then RPBE and then r²SCAN, 3 runs (76 atoms): 4,420 to 5,289 s each on 16 vCPUs (Intel Xeon)."]}